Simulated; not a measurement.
{"formula": "Cs3K3Te2Se4", "space_group": "P-62m", "property": "relaxed structure and formation energy", "method": {"name": "r²SCAN+rVV10", "program": "dft"}, "notes": ["A learned potential took the relaxation's first steps, and DFT finished it. No distortion of lower symmetry was looked for, except any that an order of spins or orbitals brings, so the crystal may be unstable against one.", "The values with spin–orbit coupling rest on a further run, with no atom moved. All the others leave it out.", "The hull is built from a list of measured and predicted phases of these elements, in the same method. Most of those were relaxed by a learned potential and then loosely by DFT, which in a few left the potential's cell as it was.", "The formation energy is relative to bcc Cs, bcc K, trigonal Te and trigonal Se.", "Our list of phases has no other structure of this formula, so none was compared.", "Without spin–orbit coupling, a narrow gap in r²SCAN+rVV10 of a compound of Sb, Te, Hg or Tl can be too wide as well as too narrow.", "With spin–orbit coupling a gap in r²SCAN+rVV10 is usually too narrow, so it needn't be nearer the real one than the gap without."], "structure": {"cell": {"a": 9.329, "c": 6.659}, "sites": [["Cs", "3f", 0.3763, 0, 0], ["K", "3g", 0.6703, 0, 0.5], ["Te", "2e", 0, 0, 0.2106], ["Se", "4h", "1/3", "2/3", 0.3199]], "relaxed_in": "r²SCAN+rVV10", "before_relaxation": {"source": "a calculated one from the Open Quantum Materials Database", "space_group": "P-62m", "cell": {"a": 9.532, "c": 6.698}, "sites": [["Cs", "3f", 0.3725, 0, 0], ["K", "3g", 0.667, 0, 0.5], ["Te", "2e", 0, 0, 0.2113], ["Se", "4h", "1/3", "2/3", 0.3185]]}}, "values": {"formation_energy_eV_per_atom": -1.086, "energy_above_hull_meV_per_atom": 45, "cohesive_energy_eV_per_atom": 2.83, "band_gap_eV": 0.87, "gap_is_direct": false, "least_direct_gap_eV": 1.02, "density_g_per_cm3": 3.6, "volume_Å3_per_atom": 41.83, "magnetic_order": "none", "formation_energy_with_spin_orbit_eV_per_atom": -1.085, "band_gap_with_spin_orbit_eV": 0.68, "least_direct_gap_with_spin_orbit_eV": 0.96, "dimensions_of_bonding": 3, "is_polar": false, "nearest_neighbours_Å": {"Se–Se": 2.4, "Te–Te": 2.81, "K–Se": 3.35, "Cs–Se": 3.62}, "neighbours": {"Cs": "4 Se at 3.62 Å and 2 Te at 3.78 Å", "K": "4 Se at 3.35 Å and 2 Te at 3.63 Å", "Te": "1 Te at 2.81 Å, 3 K at 3.63 Å and 3 Cs at 3.78 Å", "Se": "1 Se at 2.40 Å, 3 K at 3.35 Å and 3 Cs at 3.62 Å"}, "lowest_mixture_of_other_formulas": [{"formula": "Cs2TeSe2", "space_group": "Cmc2_1", "share_of_atoms": 0.463, "formation_energy_eV_per_atom": -1.042, "structure_is_by_analogy": true}, {"formula": "K5Se3", "space_group": "I4/m", "share_of_atoms": 0.37, "formation_energy_eV_per_atom": -1.258, "structure_is_from": "the Materials Project"}, {"formula": "Cs2Te2", "space_group": "Pbam", "share_of_atoms": 0.13, "formation_energy_eV_per_atom": -1.103, "structure_is_from": "the Materials Project"}, {"formula": "K2TeSe", "space_group": "Pnma", "share_of_atoms": 0.037, "formation_energy_eV_per_atom": -1.077, "structure_is_by_analogy": true}], "energy_above_that_mixture_meV_per_atom": 45}, "notes_on_the_results": {"notes": ["No moments survive from a start with parallel spins.", "The band gap is indirect, from Γ to A. The least direct gap lies at A."], "on_the_method": {"known_error": "On compounds with a large volume per atom in our tests, it missed measured formation enthalpies by 0.06 eV per atom and volumes by 1.7% on average. Its competing phases and elements may have used any of our builds. Put on one zero, their energies agreed within 0.13 meV per atom in nine of ten, but about one magnetic run in fifty ended in another state."}}, "run_times": {"relaxation_and_ground_state": ["The learned potential PET-MAD, first guess at the structure, which DFT may not use (12 atoms): 10 s on 4 vCPUs (AMD EPYC).", "r²SCAN+rVV10 single point, 2 runs (12 atoms, 36 k-points): 10 s and 32 s (spin-polarised) on 4 vCPUs.", "r²SCAN+rVV10 relaxation, 2 runs (12 atoms): 14 s (45 k-points, 6 steps) and 21 s (96 k-points, 5 steps) on 16 vCPUs (Intel Xeon).", "r²SCAN+rVV10 single point with band energies (12 atoms, 80 k-points, bands at 35 k-points): 12 s on 16 vCPUs (Intel Xeon).", "r²SCAN+rVV10 single point with band energies (12 atoms, 80 k-points, bands at 6 k-points): 22 s on 4 vCPUs (Intel Xeon).", "r²SCAN+rVV10+SOC single point with band energies, 2 runs (12 atoms, 36 k-points): 23 s (with a search for the band edges over many further k-points) and 34 s (bands at 8 k-points) on 16 vCPUs (Intel Xeon).", "Together these used 33 vCPU-minutes."]}}